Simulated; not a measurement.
{"formula": "LuTc2", "space_group": "P6_3/mmc", "property": "Bader charges", "method": {"name": "r²SCAN, with Bader's analysis of the density", "program": "our DFT code", "known_error": "In our tests on over 100 crystals, our DFT code's and VASP's mean charges of an element differed by 0.01 e in the median, and by about 0.3 e at most, in perchlorates, where our DFT code's match a calculation with all the electrons."}, "notes": ["A Bader charge is not an oxidation state: in a salt it's usually smaller, and in an alloy it also counts how the atoms share the space.", "Our own script averages the atoms' charges, and gives any maximum of the density on a bond between two like atoms of a non-metal or metalloid to those atoms.", "Electrons between the atoms, as in an electride, count as an atom's unless the density has a maximum there."], "structure": {"cell": {"a": 5.285, "c": 8.74}, "sites": [["Lu", "4f", "1/3", "2/3", 0.0628], ["Tc", "2a", 0, 0, 0], ["Tc", "6h", 0.8283, 0.6566, 0.25]], "relaxed_in": "r²SCAN", "starting_structure": "a calculated one from the Materials Project"}, "values": {"mean_charges_e": {"Lu": 1.51, "Tc": -0.75}, "mean_basin_volumes_Å3": {"Lu": 14.0, "Tc": 19.4}}, "ground_state": {"method": "r²SCAN", "program": "our DFT code", "energy_above_hull_meV_per_atom": 0, "magnetic_order": "none"}, "run_times": {"this_property": ["Our DFT code, r²SCAN single point with Bader charges (12 atoms, 600 k-points): 46 s on 4 vCPUs (AMD EPYC)."]}}